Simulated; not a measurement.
{"material": "amorphous SiO₂/largely crystalline HfO₂ with an oxide layer of 50% La and 50% Zr", "family": "dipole layers between amorphous silica and largely crystalline hafnia", "design": {"dopant": "Zr", "codopant": "La", "share": 50}, "added_cations_1e14_per_cm2": {"La": 3.63, "Zr": 3.63}, "method": "Learned potentials made this structure. NEP89 quenched the two films, and PET-MAD relaxed them, and then, with every mass set to 25 u, melted the middle of the stack at 5000 K, held it at 3200 K for 4.5 ps, cooled it to 1400 K in 9 ps and then to 100 K, and relaxed it. r²SCAN at 500 eV (PAW, Γ point, dipole correction) then relaxed it for up to 12 steps, towards 0.12 eV/Å. Atoms tagged 0 stayed where the potentials put them, and those tagged 2 moved as one body. The undoped stacks' and crystalline oxides' values were calculated beforehand in the DFT code, with the same PAW files. A threshold shift is the vacuum step of a blank, which is the same stack with a layer of HfO₂, less this stack's.", "check_against_measurements": "This method missed its check: for six elements, differences between mean shifts were 0.32 V off, where 0.25 was allowed and predicting no change gives 0.44. That supports a large change's direction, and not its size. The other quantities are unchecked. No measured shift was compared for Zr.", "limits": "There is no silicon channel, gate metal or fixed charge, and the layer was put at the interface by hand. The potentials have no explicit long-range electrostatics. PET-MAD's energies favour large dipoles more than r²SCAN's do, so it probably exaggerates differences between layers. The slab's free faces can set its gap. The melt's height is fixed by an assumed volume for each oxide, which the added thickness mostly repeats.", "note": "This is one small glass. Its step scatters from glass to glass by 0.6 to 1.2 V, depending on the layer, so only the mean of many is a prediction. A state's shares are as the DFT code divides it among the atoms, and another division would give other shares.", "zero_of_the_shifts": "The blank only adds HfO₂ to HfO₂, which should shift nothing, yet its vacuum step lies 0.26 ± 0.05 V from that of the stack with no layer, for an unknown cause. So the zero of these shifts is unsure by about that much, and those from the blank were mostly more negative than the measured ones.", "threshold_shift_of_all_cells_V": {"mean": -0.437, "standard_error": 0.067, "cells": 128, "mean_from_the_stack_with_no_layer": -0.173}, "r2SCAN": {"vacuum_step_hafnia_less_silica_eV": -1.926, "slab_gap_eV": 4.07, "highest_filled_state_shares": {"Si": 0.01, "O": 0.95, "Hf": 0.02, "Zr": 0.01, "La": 0.01}, "lowest_empty_state_shares": {"Si": 0.0, "O": 0.4, "Hf": 0.58, "Zr": 0.02, "La": 0.0}, "threshold_shift_V": -0.156, "largest_force_left_eV_per_angstrom": 0.101, "dopants": {"La": {"effective_coordination_number": 5.62, "oxygen_bond_angstrom": 2.448, "share_of_its_oxygens_on_Si": 0.5, "share_of_its_oxygens_on_Hf": 0.54}, "Zr": {"effective_coordination_number": 5.41, "oxygen_bond_angstrom": 2.088, "share_of_its_oxygens_on_Si": 0.52, "share_of_its_oxygens_on_Hf": 0.52}}, "Si_O_Si_bridges": 39, "oxygens_on_one_Si": 18, "O_O_bonds": 0}, "structure_from_the_learned_potentials": {"cell_angstrom": [10.5, 10.5, 29.0], "elements": "Si Si Si O O Si O Si O O O O O Si O Si O Si O O O Si O O Si O O O O O Si Si Si O Si Si O Si O O O O Si O Si O O O O O Si Si O O O Si Si O O O Si O O Si O O O O O O O O Hf O O O Hf O O O O O O O O O O O Hf Hf O O O O Hf O Hf Hf Hf Hf Hf O O O O Hf O Hf O Hf Hf O O O O Hf O O Hf O Hf Hf Hf O O Hf Hf O Hf Hf O O O O Hf O O O O O O O O O Zr O O O Zr O Zr O O La O Zr La O O O La O O O La O", "tags": "1000001001111010101000100000111111001100000110100011111111101111011010001222122122122221111112211121212112121222112111222112211122122121112212211111111111111111111111", "positions_angstrom": [[6.326, 4.321, 14.928], [4.351, 6.326, 8.648], [2.448, 8.462, 7.799], [2.838, 4.144, 5.959], [7.627, 9.33, 5.101], [5.653, 1.527, 7.548], [5.278, 0.625, 8.808], [7.677, 0.293, 5.796], [6.146, 0.677, 6.229], [1.842, 8.007, 16.229], [6.722, 5.856, 14.554], [3.633, 4.365, 12.187], [5.856, 0.137, 12.403], [7.079, 5.138, 5.901], [8.198, 7.721, 11.939], [1.261, 4.443, 6.209], [1.999, 4.948, 10.116], [0.442, 7.311, 6.15], [4.067, 6.302, 10.254], [1.574, 8.473, 6.416], [0.241, 3.421, 5.408], [9.214, 2.897, 5.724], [0.349, 6.42, 17.903], [8.537, 1.519, 5.065], [8.112, 7.9, 5.731], [5.745, 7.101, 8.49], [7.882, 7.853, 7.352], [10.353, 6.924, 7.6], [10.19, 3.882, 10.302], [0.757, 4.154, 12.894], [10.495, 7.737, 9.051], [9.691, 10.389, 10.187], [8.817, 6.561, 11.072], [8.757, 10.387, 11.461], [7.291, 6.694, 8.341], [4.309, 4.074, 6.637], [4.629, 9.146, 10.508], [8.392, 2.414, 13.921], [3.362, 9.729, 8.147], [4.557, 2.524, 6.95], [8.149, 4.062, 5.34], [8.451, 0.153, 7.213], [8.473, 1.536, 8.082], [9.557, 9.051, 9.268], [4.117, 10.274, 9.474], [7.405, 5.312, 7.493], [1.506, 8.286, 9.094], [3.285, 7.091, 7.713], [7.002, 2.208, 8.152], [9.685, 7.836, 5.297], [4.806, 9.411, 12.119], [1.487, 6.49, 16.646], [7.892, 6.372, 9.766], [2.753, 5.904, 17.53], [8.924, 5.257, 12.024], [9.974, 4.035, 11.912], [1.808, 1.283, 10.739], [9.22, 1.227, 9.438], [0.755, 0.072, 10.579], [4.376, 4.826, 8.072], [3.002, 5.539, 11.22], [10.281, 6.84, 10.386], [1.608, 2.398, 9.571], [1.036, 3.905, 9.38], [0.984, 4.418, 7.828], [3.311, 0.772, 10.451], [5.718, 8.174, 12.691], [9.368, 2.627, 7.322], [0.032, 2.675, 18.091], [7.318, 6.586, 5.167], [1.026, 5.926, 5.571], [5.529, 4.662, 5.712], [1.21, 2.967, 19.747], [3.842, 6.414, 22.113], [6.329, 1.168, 23.872], [3.842, 9.914, 22.114], [6.512, 2.763, 19.802], [6.371, 6.415, 21.915], [1.124, 6.41, 21.936], [5.187, 2.899, 18.316], [6.328, 4.666, 23.869], [3.529, 1.161, 23.933], [5.245, 6.277, 18.221], [8.768, 8.162, 23.935], [1.083, 4.661, 23.892], [6.329, 8.171, 23.865], [9.098, 2.908, 22.12], [3.447, 9.592, 12.978], [6.314, 9.927, 19.829], [1.313, 9.927, 19.748], [5.376, 10.35, 18.06], [0.082, 4.662, 20.261], [5.554, 4.664, 20.193], [6.37, 9.921, 21.911], [2.38, 6.412, 23.515], [6.964, 3.194, 13.84], [9.412, 9.928, 15.389], [1.307, 6.337, 19.877], [10.216, 1.159, 22.415], [9.189, 1.253, 18.578], [7.621, 9.913, 23.5], [1.184, 5.621, 15.334], [1.125, 9.913, 21.934], [5.142, 8.689, 16.034], [2.409, 1.227, 20.12], [2.38, 2.91, 23.515], [2.69, 4.82, 20.023], [10.213, 4.659, 22.418], [3.787, 6.703, 14.568], [7.621, 6.412, 23.502], [2.38, 9.912, 23.516], [9.098, 9.91, 22.118], [2.324, 8.094, 19.693], [10.216, 9.911, 18.494], [6.373, 2.911, 21.912], [6.512, 6.573, 19.69], [5.141, 1.131, 15.335], [5.101, 1.171, 20.273], [7.621, 2.909, 23.501], [3.528, 8.162, 23.932], [4.96, 4.664, 22.396], [4.038, 4.609, 18.564], [9.316, 7.933, 18.408], [1.126, 2.906, 21.933], [3.844, 2.913, 22.116], [6.298, 10.373, 16.147], [5.614, 7.453, 14.533], [2.302, 6.469, 12.383], [4.959, 8.166, 22.394], [4.961, 1.164, 22.395], [7.266, 9.079, 14.834], [1.084, 8.163, 23.892], [8.767, 4.659, 23.933], [0.587, 0.477, 15.007], [10.214, 8.162, 22.418], [10.365, 7.962, 20.245], [10.418, 1.257, 20.285], [2.577, 10.235, 18.124], [1.085, 1.163, 23.892], [8.771, 1.158, 23.934], [2.462, 2.983, 14.66], [9.098, 6.411, 22.123], [3.527, 4.663, 23.93], [8.097, 3.103, 18.744], [2.811, 4.974, 14.008], [8.159, 0.456, 16.928], [7.01, 4.024, 16.336], [1.82, 1.678, 12.31], [3.736, 1.306, 18.609], [9.36, 8.276, 16.508], [7.766, 9.419, 12.805], [7.532, 8.515, 19.164], [5.233, 8.187, 20.248], [4.426, 1.969, 13.415], [2.685, 3.004, 18.238], [0.803, 2.244, 14.019], [3.772, 8.228, 17.787], [4.731, 4.106, 14.694], [8.193, 0.816, 14.135], [9.481, 2.96, 15.016], [9.062, 4.435, 17.112], [9.268, 2.646, 12.522], [7.645, 0.93, 19.883], [9.792, 8.971, 13.716], [1.657, 8.356, 13.788], [8.209, 6.147, 18.721]]}, "structure_after_r2SCAN": {"cell_angstrom": [10.5, 10.5, 29.0], "elements": "Si Si Si O O Si O Si O O O O O Si O Si O Si O O O Si O O Si O O O O O Si Si Si O Si Si O Si O O O O Si O Si O O O O O Si Si O O O Si Si O O O Si O O Si O O O O O O O O Hf O O O Hf O O O O O O O O O O O Hf Hf O O O O Hf O Hf Hf Hf Hf Hf O O O O Hf O Hf O Hf Hf O O O O Hf O O Hf O Hf Hf Hf O O Hf Hf O Hf Hf O O O O Hf O O O O O O O O O Zr O O O Zr O Zr O O La O Zr La O O O La O O O La O", "tags": "1000001001111010101000100000111111001100000110100011111111101111011010001222122122122221111112211121212112121222112111222112211122122121112212211111111111111111111111", "positions_angstrom": [[6.282, 4.308, 14.838], [4.351, 6.326, 8.648], [2.448, 8.462, 7.799], [2.838, 4.144, 5.959], [7.627, 9.33, 5.101], [5.653, 1.527, 7.548], [5.288, 0.623, 8.81], [7.677, 0.293, 5.796], [6.146, 0.677, 6.229], [1.71, 8.033, 16.085], [6.707, 5.844, 14.498], [3.596, 4.344, 12.148], [5.826, 0.135, 12.305], [7.079, 5.138, 5.901], [8.096, 7.744, 11.884], [1.261, 4.443, 6.209], [1.948, 4.989, 10.111], [0.442, 7.311, 6.15], [4.061, 6.29, 10.251], [1.574, 8.473, 6.416], [0.241, 3.421, 5.408], [9.214, 2.897, 5.724], [0.192, 6.473, 17.757], [8.537, 1.519, 5.065], [8.112, 7.9, 5.731], [5.745, 7.101, 8.49], [7.882, 7.853, 7.352], [10.353, 6.924, 7.6], [10.126, 3.942, 10.248], [0.716, 4.153, 12.827], [10.492, 7.749, 9.042], [9.71, 10.394, 10.154], [8.784, 6.588, 11.065], [8.8, 10.39, 11.439], [7.291, 6.694, 8.341], [4.309, 4.074, 6.637], [4.565, 9.133, 10.475], [8.337, 2.432, 13.808], [3.362, 9.729, 8.147], [4.557, 2.524, 6.95], [8.149, 4.062, 5.34], [8.451, 0.153, 7.213], [8.473, 1.536, 8.082], [9.563, 9.074, 9.216], [4.106, 10.291, 9.46], [7.405, 5.312, 7.493], [1.51, 8.278, 9.097], [3.285, 7.091, 7.713], [7.002, 2.208, 8.152], [9.685, 7.836, 5.297], [4.755, 9.418, 12.075], [1.37, 6.535, 16.563], [7.898, 6.335, 9.75], [2.568, 6.037, 17.601], [8.91, 5.305, 12.039], [9.926, 4.06, 11.863], [1.797, 1.296, 10.718], [9.236, 1.244, 9.431], [0.781, 0.059, 10.53], [4.376, 4.826, 8.072], [2.981, 5.54, 11.203], [10.255, 6.904, 10.408], [1.565, 2.428, 9.584], [1.0, 3.933, 9.375], [0.984, 4.418, 7.828], [3.316, 0.824, 10.422], [5.612, 8.162, 12.663], [9.368, 2.627, 7.322], [-0.044, 2.727, 17.925], [7.318, 6.586, 5.167], [1.026, 5.926, 5.571], [5.529, 4.662, 5.712], [1.131, 3.032, 19.578], [3.769, 6.48, 21.935], [6.256, 1.233, 23.694], [3.769, 9.979, 21.937], [6.429, 2.817, 19.634], [6.298, 6.48, 21.737], [1.051, 6.476, 21.758], [5.099, 2.964, 18.164], [6.255, 4.731, 23.691], [3.456, 1.226, 23.755], [5.15, 6.321, 18.042], [8.696, 8.227, 23.757], [1.01, 4.726, 23.714], [6.256, 8.236, 23.687], [9.025, 2.973, 21.943], [3.394, 9.675, 12.903], [6.204, 9.994, 19.654], [1.225, 9.988, 19.569], [5.277, 10.444, 17.893], [0.01, 4.735, 20.076], [5.459, 4.73, 20.029], [6.298, 9.986, 21.733], [2.307, 6.477, 23.338], [6.903, 3.208, 13.721], [9.358, 9.964, 15.314], [1.27, 6.385, 19.685], [10.143, 1.224, 22.238], [9.102, 1.316, 18.43], [7.548, 9.978, 23.322], [1.167, 5.556, 15.316], [1.052, 9.978, 21.757], [5.127, 8.728, 15.948], [2.331, 1.294, 19.94], [2.307, 2.975, 23.337], [2.63, 4.845, 19.94], [10.14, 4.724, 22.24], [3.784, 6.697, 14.607], [7.548, 6.477, 23.324], [2.307, 9.977, 23.338], [9.025, 9.975, 21.941], [2.239, 8.176, 19.554], [10.128, 9.969, 18.314], [6.3, 2.976, 21.735], [6.405, 6.646, 19.509], [5.057, 1.154, 15.179], [5.003, 1.234, 20.102], [7.548, 2.974, 23.324], [3.456, 8.227, 23.754], [4.887, 4.729, 22.218], [3.957, 4.666, 18.457], [9.205, 7.987, 18.283], [1.053, 2.971, 21.755], [3.771, 2.978, 21.939], [6.23, 10.433, 16.006], [5.609, 7.45, 14.495], [2.315, 6.476, 12.379], [4.886, 8.231, 22.216], [4.888, 1.229, 22.218], [7.228, 9.108, 14.727], [1.012, 8.228, 23.715], [8.694, 4.724, 23.755], [0.536, 0.513, 14.946], [10.141, 8.227, 22.24], [10.292, 8.036, 20.079], [10.338, 1.316, 20.117], [2.48, 10.298, 17.952], [1.012, 1.228, 23.715], [8.698, 1.223, 23.756], [2.432, 3.001, 14.596], [9.026, 6.476, 21.945], [3.454, 4.728, 23.753], [8.041, 3.168, 18.643], [2.811, 5.0, 13.994], [8.081, 0.519, 16.791], [6.95, 3.971, 16.238], [1.795, 1.681, 12.286], [3.643, 1.376, 18.421], [9.233, 8.296, 16.388], [7.704, 9.458, 12.723], [7.408, 8.575, 18.984], [5.125, 8.257, 20.068], [4.354, 2.0, 13.243], [2.598, 3.097, 18.074], [0.764, 2.286, 13.985], [3.679, 8.299, 17.629], [4.684, 4.118, 14.627], [8.148, 0.839, 14.043], [9.407, 3.002, 14.907], [8.992, 4.494, 16.984], [9.201, 2.666, 12.414], [7.547, 0.978, 19.707], [9.76, 9.005, 13.649], [1.582, 8.429, 13.659], [8.097, 6.204, 18.573]]}, "run_times": ["melt and quench of 2 cells with the learned potential PET-MAD, 64 runs (166 atoms): 2,901 to 5,282 s each on 4 vCPUs (AMD EPYC, Intel Xeon).", "r²SCAN relaxation, 128 runs (166 atoms): 140 to 1,942 s each on 16 vCPUs (AMD EPYC, Intel Xeon).", "HSE06 single point, 4 runs (166 atoms): 425 to 568 s each on 16 vCPUs (AMD EPYC)."]}